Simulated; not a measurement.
{"formula": "TiTaN2", "space_group": "P4/mmm", "property": "Bader charges", "method": {"name": "r²SCAN, with Bader's analysis of the density", "program": "our DFT code", "known_error": "In our tests on over 100 crystals, our DFT code's and VASP's mean charges of an element differed by 0.01 e in the median, and by about 0.3 e at most, in perchlorates, where our DFT code's match a calculation with all the electrons."}, "notes": ["A Bader charge is not an oxidation state: in a salt it's usually smaller, and in an alloy it also counts how the atoms share the space.", "Our own script averages the atoms' charges, and gives any maximum of the density on a bond between two like atoms of a non-metal or metalloid to those atoms.", "Electrons between the atoms, as in an electride, count as an atom's unless the density has a maximum there.", "The values leave out spin–orbit coupling."], "structure": {"cell": {"a": 3.061, "c": 4.31}, "sites": [["Ti", "1a", 0, 0, 0], ["Ta", "1d", 0.5, 0.5, 0.5], ["N", "1b", 0, 0, 0.5], ["N", "1c", 0.5, 0.5, 0]], "relaxed_in": "r²SCAN", "starting_structure": "an ordered model of a disordered alloy, made by putting other elements into a structure from the Materials Project or the Crystallography Open Database and relaxing it with the learned potential PET-OMat"}, "values": {"mean_charges_e": {"Ti": 1.73, "Ta": 2.09, "N": -1.91}, "mean_basin_volumes_Å3": {"Ti": 8.1, "Ta": 10.6, "N": 10.9}}, "ground_state": {"method": "r²SCAN", "program": "our DFT code", "energy_above_hull_meV_per_atom": 154, "magnetic_order": "none"}, "run_times": {"this_property": ["Our DFT code, r²SCAN single point with Bader charges (4 atoms, 4,950 k-points): 11 s on 4 vCPUs (AMD EPYC)."]}}